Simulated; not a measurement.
{"formula": "ScWMo", "space_group": "Imma", "property": "orbital make-up of the electronic states", "method": {"name": "r²SCAN, with Löwdin's projections of the states", "program": "our DFT code", "known_error": "In our tests on 61 crystals, our DFT code and VASP agreed within 0.05 eV on a centre and 1 point on a share nine times in ten, but another choice of orbitals often changes a share by 10 to 60% of itself, and typically moves a centre by 0.1 eV, or by 0.3 for an early metal's d and 0.7 for a metal's p."}, "notes": ["Our DFT code projects the states on free atoms' orbitals, made orthogonal by Löwdin's method, and our own script averages over energy, so counts and shares are approximate.", "A shell's centre is the mean energy of the middle 80% of its filled states, over all its element's atoms, and its marks are the means around their 10% and 90% points. Its count includes its share of the bonds, so a formally empty shell has one too.", "Energies are from the Fermi level, and states are counted down to −17 eV. A shell may have gaps between its marks, so its centre is a mean and needn't be a level. Weight in a distant band can pull a mark far out, and the centre too.", "Densities of states are of both spins, and are converged to about 5%, except beside narrow peaks and in dips. Those at the Fermi level are averaged over about 0.1 eV, so beside a steep edge they take in its tail.", "The rest of the states lies in shells that aren't named, such as most elements' outer s, or in no orbital, as between the atoms. Most metals' empty p shells aren't projected on, so their neighbours' counts and shares take in part of that weight.", "The d shell of Sc is wide enough to take in part of the neighbours' states, so its weight in the filled states and at the Fermi level can be too high.", "These states are calculated without spin–orbit coupling, which would split W 5d."], "values": {"filled_shells": {"Sc 3d": {"electrons_per_atom": 1.7, "centre_eV": -1.23, "lower_mark_eV": -3.4, "upper_mark_eV": -0.1}, "W 5d": {"electrons_per_atom": 5.0, "centre_eV": -2.0, "lower_mark_eV": -3.7, "upper_mark_eV": -0.5}, "Mo 4d": {"electrons_per_atom": 5.4, "centre_eV": -2.03, "lower_mark_eV": -3.8, "upper_mark_eV": -0.5}}, "states_at_the_fermi_level_per_eV_per_atom": 1.04, "mean_states_per_eV_per_atom_in_ranges_from_the_fermi_level": {"−1.5 to 0 eV": 1.21, "−0.3 to 0 eV": 1.25, "0 to 0.3 eV": 0.77, "0 to 1.5 eV": 0.63}, "shares_at_the_fermi_level_percent": {"Sc 3d": 35, "Mo 4d": 26, "W 5d": 25, "the rest": 15}, "states_at_the_fermi_level_per_eV_per_atom_of_its_element": {"Sc 3d": 1.08, "W 5d": 0.77, "Mo 4d": 0.8}}, "structure": {"cell": {"a": 5.347, "b": 5.39, "c": 7.596}, "sites": [["Sc", "4e", 0, 0.25, 0.6253], ["W", "4a", 0, 0, 0], ["Mo", "4c", 0.25, 0.25, 0.25]], "relaxed_in": "r²SCAN", "starting_structure": "a calculated one from the Alexandria database"}, "ground_state": {"method": "r²SCAN", "program": "our DFT code", "energy_above_hull_meV_per_atom": 62, "magnetic_order": "none"}, "notes_on_the_results": {"notes": ["Within 1.5 eV of the Fermi level the density of states, per eV and atom and averaged over about 0.1 eV, is highest (1.45) at −0.45 eV. It stays above half of that from −2.38 to +0.18 eV, which reaches beyond those 1.5 eV. Within 1.5 eV of the Fermi level it is lowest (0.42) at +0.85 eV."]}, "run_times": {"this_property": ["Our DFT code, r²SCAN single point with density of states (6 atoms, 9×9×9 k-mesh, 17×17×17 k-mesh for the density of states): 22 s on 16 vCPUs (AMD EPYC)."]}}